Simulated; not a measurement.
{"formula": "MnIn2CrO6", "space_group": "P1", "property": "electric field gradients and quadrupole couplings", "method": {"name": "r²SCAN+U (U = 1.7 eV on Mn and 1 eV on Cr)", "program": "dft", "known_error": "In our tests on 74 crystals, none a known magnet or with a U, 83 quadrupole couplings lay typically 10% from the measured ones, but small ones can be far off, and in four salts with nearly degenerate d orbitals Fe's Mössbauer splittings were mostly 1.6 to 3 times too large."}, "notes": ["The gradients are for atoms at rest. Vzz is the tensor's principal value of largest size. A coupling is the size of eQVzz/h, for the isotope's tabulated quadrupole moment Q (Stone, IAEA, INDC(NDS)-0833, 2021). A site's number counts its element's sites in the structure's order.", "Spin–orbit coupling is left out, which can move the gradients at and beside In. In our tests it moved some heavy elements' by next to nothing, and Bi's in Bi₂Se₃ by over half.", "The gradients are those of the magnetic state, whose order, uneven filling of the orbitals or slight distortion can give a site a gradient or an asymmetry that the structure's symmetry forbids. Where it makes a site's atoms differ, the largest is given. An NQR line leaves out the hyperfine field of that order, which would split it.", "The remaining notes are on the crystal's structure and ground state.", "In our tests on oxides, the gap in r²SCAN with a U missed measured ones by 0.5 eV on average, and was about as often too wide as too narrow.", "r²SCAN+U can choose the wrong magnetic order, or give one to a crystal that really has none."], "caution": "The crystal's structure or ground state is in some doubt; see the notes after the results.", "values": {"sites": {"Mn": {"Vzz_1e21_V_per_m2": -4.56, "asymmetry": 0.19, "isotope": "55Mn", "quadrupole_coupling_size_MHz": 36.4, "highest_NQR_line_MHz": 10.8}, "In1": {"Vzz_1e21_V_per_m2": 9.03, "asymmetry": 0.17, "Vzz_axis": "at 82° to its shortest bond (to O)", "isotope": "115In", "quadrupole_coupling_size_MHz": 169, "highest_NQR_line_MHz": 28.0}, "In2": {"Vzz_1e21_V_per_m2": 9.37, "asymmetry": 0.48, "Vzz_axis": "at 86° to its shortest bond (to O)", "isotope": "115In", "quadrupole_coupling_size_MHz": 175, "highest_NQR_line_MHz": 28.6}, "Cr": {"Vzz_1e21_V_per_m2": -3.01, "asymmetry": 0.06, "isotope": "53Cr", "quadrupole_coupling_size_MHz": 10.9, "highest_NQR_line_MHz": 5.47}, "O1": {"Vzz_1e21_V_per_m2": -5.62, "asymmetry": 0.35, "isotope": "17O", "quadrupole_coupling_size_MHz": 3.48, "highest_NQR_line_MHz": 1.02}, "O2": {"Vzz_1e21_V_per_m2": -5.34, "asymmetry": 0.58, "isotope": "17O", "quadrupole_coupling_size_MHz": 3.3, "highest_NQR_line_MHz": 0.937}, "O3": {"Vzz_1e21_V_per_m2": -4.62, "asymmetry": 0.75, "isotope": "17O", "quadrupole_coupling_size_MHz": 2.86, "highest_NQR_line_MHz": 0.789}, "O4": {"Vzz_1e21_V_per_m2": -3.77, "asymmetry": 0.54, "isotope": "17O", "quadrupole_coupling_size_MHz": 2.33, "highest_NQR_line_MHz": 0.666}, "O5": {"Vzz_1e21_V_per_m2": -3.84, "asymmetry": 0.39, "isotope": "17O", "quadrupole_coupling_size_MHz": 2.37, "highest_NQR_line_MHz": 0.692}, "O6": {"Vzz_1e21_V_per_m2": -4.26, "asymmetry": 0.71, "isotope": "17O", "quadrupole_coupling_size_MHz": 2.64, "highest_NQR_line_MHz": 0.732}}}, "structure": {"cell": {"a": 5.188, "b": 5.301, "c": 5.442, "alpha": 62.46, "beta": 89.96, "gamma": 61.66}, "sites": [["Mn", "1a", 0, 0, 0], ["In", "1a", 0.2142, 0.5642, 0.6415], ["In", "1a", 0.721, 0.5556, 0.1481], ["Cr", "1a", 0.5043, 0.9905, 0.5088], ["O", "1a", 0.1333, 0.0825, 0.2853], ["O", "1a", 0.28, 0.0823, 0.7935], ["O", "1a", 0.3966, 0.4561, 0.3122], ["O", "1a", 0.6198, 0.5124, 0.7822], ["O", "1a", 0.7875, 0.8368, 0.2892], ["O", "1a", 0.881, 0.8354, 0.7958]], "relaxed_in": "r²SCAN+U (U = 1.7 eV on Mn and 1 eV on Cr)", "starting_structure": "a calculated one from the Alexandria database"}, "ground_state": {"method": "r²SCAN+U", "program": "dft", "energy_above_hull_meV_per_atom": 63, "magnetic_order": "antiferromagnetic"}, "notes_on_the_results": {"notes": ["By Löwdin's projections, In1's p orbital along the axis of Vzz holds 0.39 electrons, and the two across it 0.41 each on average; In2's p orbital along the axis of Vzz holds 0.39 electrons, and the two across it 0.41 each on average. These counts move charge from anions to cations, so they compare only between sites with like neighbours, and to about 0.03 electron. In our tests an imbalance of under 0.2 electron followed the gradient poorly.", "The remaining notes are on the crystal's structure and ground state.", "The electrons with a U may settle in several states, and this is the lowest that a search found in this cell."]}, "run_times": {"this_property": ["r²SCAN+U single point with electric field gradients (20 atoms, 196 k-points, spin-polarised): 57 s on 16 vCPUs (AMD EPYC).", "r²SCAN+U single point (20 atoms, 196 k-points, spin-polarised): 71 s on 16 vCPUs (AMD EPYC).", "Together these used 34 vCPU-minutes."]}}